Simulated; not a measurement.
{"formula": "GdSF", "space_group": "P4/nmm", "property": "phonon spectrum", "method": {"name": "harmonic phonons by finite displacements in r²SCAN", "program": "The DFT code for the forces and phonopy 4.13 for the interpolation, with our own scripts for the force constants and sums", "known_error": "In our tests of r²SCAN on magnetic insulators, mostly with a U, the highest optical frequency at Γ, without any longitudinal shift, was typically 1% from the measured one and at worst 35% (17 crystals), and the entropy, which lacks the spins' part, up to 22% too low (4)."}, "notes": ["The force constants are from frozen waves at 10 distinct wavevectors, on a superlattice that is at least 10 Å across.", "Its magnetic state has less symmetry than its space group, as has any distortion that comes with it, which can split modes, and where it makes two kinds of one named point, the softer is listed.", "The LO–TO splitting is from Born charges and ε∞ found by perturbation theory with PBEsol, on the crystal as relaxed in PBEsol, so the longitudinal modes and the highest frequency are less sure than the rest.", "The optical frequencies at Γ are without the shift of the longitudinal modes.", "The sums over the modes are given whether or not the crystal survives to each temperature, and leave out anharmonicity, thermal expansion and the spins' part.", "An instability between the calculated wavevectors could be missed, as could a weak one to a uniform strain.", "The Debye temperature is that of a Debye spectrum with the same mean frequency, and can lie far from the usual one, which rests on the sound waves.", "The dispersion's lines are in the reciprocal axes of the conventional cell, and run from Γ up to the wave that doubles the primitive cell. A point with * is interpolated, which is least sure for the lowest branches, and can make a real mode imaginary. At ζ = 0 the longitudinal modes have their shift for that direction. The moments make some equivalent directions unlike. Each line is only one of those, and its indices don't say which.", "The remaining notes are on the crystal's structure and ground state.", "The gap in r²SCAN is typically 20 to 30% too narrow, by our tests.", "r²SCAN can choose the wrong magnetic order, or give one to a crystal that really has none."], "structure": {"origin_choice": 2, "cell": {"a": 3.836, "c": 6.859}, "sites": [["Gd", "2c", 0.25, 0.25, 0.2287], ["S", "2c", 0.25, 0.25, 0.6465], ["F", "2a", 0.75, 0.25, 0]], "relaxed_in": "r²SCAN", "starting_structure": "a measured one from the Crystallography Open Database"}, "values": {"has_imaginary_modes": false, "highest_frequency_cm-1": 420, "optical_frequencies_at_gamma_cm-1": [87, 87, 160, 192, 196, 196, 213, 213, 252, 252, 268, 278, 318, 318, 361], "highest_longitudinal_frequency_at_gamma_cm-1": 412, "frequencies_at_zone_boundary_cm-1": {"Z": [60, 60, 65, 65, 102, 121, 198, 198, 205, 205, 256, 256, 268, 274, 298, 318, 318, 420], "R": [90, 90, 94, 94, 167, 167, 193, 194, 225, 225, 254, 254, 275, 275, 317, 317, 332, 332], "A": [91, 91, 116, 116, 147, 147, 177, 177, 225, 225, 231, 231, 254, 254, 307, 307, 357, 357], "M": [91, 91, 112, 112, 147, 147, 177, 177, 204, 204, 248, 248, 283, 283, 296, 296, 354, 354], "X": [93, 93, 105, 105, 155, 155, 215, 215, 228, 228, 247, 247, 273, 273, 308, 308, 337, 337]}, "dispersion_cm-1": {"(ζ, 0, 0)": {"ζ = 0": [0, 0, 0, 87, 87, 160, 192, 196, 210, 213, 252, 252, 268, 278, 316, 318, 318, 361], "ζ = 1/8*": [30, 34, 57, 88, 102, 154, 194, 199, 210, 217, 252, 252, 267, 280, 315, 317, 318, 359], "ζ = 1/4*": [59, 63, 91, 106, 130, 142, 200, 205, 210, 232, 249, 250, 262, 289, 306, 315, 323, 354], "ζ = 3/8*": [83, 84, 94, 124, 141, 150, 211, 212, 215, 241, 246, 252, 254, 292, 300, 312, 329, 346], "ζ = 1/2": [93, 93, 105, 105, 155, 155, 215, 215, 228, 228, 247, 247, 273, 273, 308, 308, 337, 337]}, "(ζ, ζ, 0)": {"ζ = 0": [0, 0, 0, 87, 87, 160, 192, 196, 210, 213, 252, 252, 268, 278, 316, 318, 318, 361], "ζ = 1/8*": [41, 43, 79, 98, 104, 150, 193, 195, 211, 220, 245, 257, 273, 283, 304, 318, 324, 357], "ζ = 1/4": [73, 78, 121, 123, 125, 138, 187, 207, 208, 229, 231, 258, 275, 284, 296, 325, 338, 342], "ζ = 3/8*": [87, 102, 103, 122, 140, 149, 180, 205, 207, 211, 230, 242, 280, 290, 292, 316, 345, 349], "ζ = 1/2": [91, 91, 112, 112, 147, 147, 177, 177, 204, 204, 248, 248, 283, 283, 296, 296, 354, 354]}, "(0, 0, ζ)": {"ζ = 0": [0, 0, 0, 87, 87, 160, 196, 196, 213, 213, 252, 252, 268, 278, 291, 318, 318, 412], "ζ = 1/8*": [18, 18, 31, 85, 85, 156, 196, 196, 212, 212, 253, 253, 268, 277, 292, 318, 318, 414], "ζ = 1/4*": [34, 34, 60, 81, 81, 147, 197, 197, 209, 209, 254, 254, 268, 276, 295, 318, 318, 417], "ζ = 3/8*": [50, 50, 74, 74, 86, 133, 197, 197, 207, 207, 256, 256, 268, 275, 297, 318, 318, 419], "ζ = 1/2": [60, 60, 65, 65, 102, 121, 198, 198, 205, 205, 256, 256, 268, 274, 298, 318, 318, 420]}}, "density_of_states": {"bin_width_cm-1": 25, "percent_of_modes": [0, 1, 3, 12, 7, 6, 4, 7, 14, 8, 11, 6, 9, 9, 2, 0, 0]}, "mean_frequency_cm-1": 213, "mean_frequency_by_element_cm-1": {"Gd": 119, "S": 250, "F": 269}, "debye_temperature_of_the_mean_frequency_K": 408, "widest_gap_cm-1": 10, "branch_groups": [{"branches": 6, "range_cm-1": [0, 167], "kinetic_energy_percent": {"Gd": 92}}, {"branches": 12, "range_cm-1": [177, 420], "kinetic_energy_percent": {"F": 48, "S": 48}}], "zero_point_energy_meV_per_atom": 39.6, "vibrational_free_energy_meV_per_atom": {"50 K": 39, "100 K": 37, "200 K": 22, "298 K": -2, "600 K": -119, "1000 K": -332}, "vibrational_entropy_J_per_K_mol_atoms": {"50 K": 2.1, "100 K": 7.9, "200 K": 19.5, "298 K": 28.1, "600 K": 44.7, "1000 K": 57.2}, "isochoric_heat_capacity_J_per_K_mol_atoms": {"50 K": 4.8, "100 K": 12.6, "200 K": 20.2, "298 K": 22.6, "600 K": 24.3, "1000 K": 24.7}, "isochoric_specific_heat_at_298_K_J_per_g_K": 0.326, "mean_on_site_force_constant_N_per_m": {"Gd": 152, "S": 124, "F": 85}, "rms_displacement_along_one_axis_at_298_K_Å": {"Gd": 0.071, "S": 0.076, "F": 0.09}, "rms_displacement_along_one_axis_at_0_K_Å": {"Gd": 0.032, "S": 0.048, "F": 0.06}, "rms_displacement_by_axis_at_298_K_Å": {"Gd": {"c": 0.076, "perpendicular to c": 0.068}, "S": {"c": 0.078, "perpendicular to c": 0.075}, "F": {"c": 0.086, "perpendicular to c": 0.091}}}, "ground_state": {"method": "r²SCAN", "program": "dft", "energy_above_hull_meV_per_atom": 0, "magnetic_order": "antiferromagnetic"}, "notes_on_the_results": {"notes": ["The zone's boundary is listed only where a wave doubles the cell. The softest mode there has 87% of its kinetic energy on Gd, and moves the atoms mostly perpendicular to c.", "The forces are those of its calculated antiferromagnetic order at 0 K."]}, "run_times": {"this_property": ["r²SCAN single point, 54 runs (spin-polarised): from 11 s (12 atoms, 128 k-points) to 42 s (24 atoms, 64 k-points) on 16 vCPUs (AMD EPYC), summing to 25 min.", "r²SCAN single point, 18 runs (48 atoms, 32 k-points, spin-polarised): 39 s to 3.0 min each on 16 vCPUs, summing to 25 min.", "PBEsol single point, 2 runs (12 atoms, spin-polarised): 8 s (54 k-points) and 20 s (200 k-points) on 4 vCPUs (AMD EPYC).", "PBEsol relaxation (12 atoms, 54 k-points, spin-polarised, 6 steps): 9 s on 16 vCPUs (AMD EPYC).", "PBEsol single point with band energies, 2 runs (12 atoms, 200 k-points, spin-polarised): 11 s (bands at 11 k-points) and 16 s (bands at 82 k-points) on 16 vCPUs (AMD EPYC).", "PBEsol DFPT permittivity and Born charges with their ground state (12 atoms, 112 k-points, 504-point k-mesh for the field's response in a reduced basis, spin-polarised): 3.1 min on 16 vCPUs (AMD EPYC).", "phonopy, phonon spectrum and thermal properties from given force constants (6 atoms): 2 s on 4 vCPUs (AMD EPYC).", "phonopy, phonon density of states from given force constants (6 atoms): 2 s on 4 vCPUs (AMD EPYC).", "phonopy, phonon dispersion from given force constants (6 atoms): 2 s on 4 vCPUs (AMD EPYC).", "Together these used 14 vCPU-hours."]}}